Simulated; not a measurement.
{"formula": "Ba2Ag4Bi3Sb", "space_group": "P-4m2", "property": "electric field gradients and quadrupole couplings", "method": {"name": "r²SCAN+rVV10", "program": "dft", "known_error": "In our tests on 74 crystals, 83 quadrupole couplings of various elements lay typically 10% from the measured ones, and within 25% four times in five, though small ones can be far off."}, "notes": ["The gradients are for atoms at rest. Vzz is the tensor's principal value of largest size. A coupling is the size of eQVzz/h, for the isotope's tabulated quadrupole moment Q (Stone, IAEA, INDC(NDS)-0833, 2021, and for Bi arXiv:2503.19488). A site's number counts its element's sites in the structure's order. The gradients are calculated with harder PAW data than usual, which can change the gradients at elements other than Bi by about a tenth.", "Spin–orbit coupling is left out, which can move the gradients at and beside Bi and Sb. In our tests it moved some heavy elements' by next to nothing, and Bi's in Bi₂Se₃ by over half."], "caution": "Some of these results are doubtful; see the notes after them.", "structure": {"cell": {"a": 4.89, "c": 11.841}, "sites": [["Ba", "2g", 0, 0.5, 0.2427], ["Ag", "1a", 0, 0, 0], ["Ag", "1b", 0.5, 0.5, 0], ["Ag", "2g", 0, 0.5, 0.6313], ["Bi", "1c", 0.5, 0.5, 0.5], ["Bi", "2g", 0, 0.5, 0.8672], ["Sb", "1d", 0, 0, 0.5]], "relaxed_in": "r²SCAN+rVV10", "starting_structure": "a calculated one from the Alexandria database"}, "values": {"sites": {"Ba": {"Vzz_1e21_V_per_m2": 2.21, "asymmetry": 0.12, "isotope": "137Ba", "quadrupole_coupling_size_MHz": 12.6, "highest_NQR_line_MHz": 6.33}, "Ag1": {"Vzz_1e21_V_per_m2": -0.79, "asymmetry": 0.0}, "Ag2": {"Vzz_1e21_V_per_m2": -0.8, "asymmetry": 0.0}, "Ag3": {"Vzz_1e21_V_per_m2": -4.26, "asymmetry": 0.25}, "Bi1": {"Vzz_1e21_V_per_m2": -68.9, "asymmetry": 0.0, "Vzz_axis": "along c", "isotope": "209Bi", "quadrupole_coupling_size_MHz": 703, "highest_NQR_line_MHz": 117}, "Bi2": {"Vzz_1e21_V_per_m2": 6.53, "asymmetry": 0.21, "Vzz_axis": "along c (towards a neighbouring Ag)", "isotope": "209Bi", "quadrupole_coupling_size_MHz": 66.7, "highest_NQR_line_MHz": 11.1}, "Sb": {"Vzz_1e21_V_per_m2": -27.8, "asymmetry": 0.0, "isotope": "121Sb", "quadrupole_coupling_size_MHz": 365, "highest_NQR_line_MHz": 110}}}, "ground_state": {"method": "r²SCAN+rVV10", "program": "dft", "energy_above_hull_meV_per_atom": 42, "magnetic_order": "none"}, "notes_on_the_results": {"notes": ["By Löwdin's projections, Bi1's p orbital along the axis of Vzz holds 1.39 electrons, and the two across it 1.05 each on average; Bi2's p orbital along the axis of Vzz holds 1.31 electrons, and the two across it 1.32 each on average. These counts move charge from anions to cations, so they compare only between sites with like neighbours, and to about 0.03 electron. In our tests such counts followed large changes of a gradient, but not always those of about 10%.", "At Ba, Ag1, Ag2, Ag3 and Sb, a coarser mesh of k-points may change the gradient by up to a quarter, or by 0.04 × 10²¹ V/m² where it is small."]}, "run_times": {"this_property": ["r²SCAN+rVV10 single point with electric field gradients, 2 runs (10 atoms, 800 eV cutoff): 52 s (648 k-points) and 1.8 min (1,440 k-points) on 16 vCPUs (AMD EPYC).", "r²SCAN+rVV10 single point (10 atoms, 294 k-points): 59 s on 4 vCPUs (AMD EPYC).", "Together these used 46 vCPU-minutes."]}}